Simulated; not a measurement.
{"formula": "Zn3CrN4", "space_group": "Pmn2_1", "property": "effective masses", "method": {"name": "r²SCAN without spin–orbit coupling or phonons, as the bare bands' conductivity masses, averaged over each edge's carriers at 300 K", "program": "The DFT code and BoltzTraP2 26.3.1", "known_error": "We have no test on the edges of a gap that may lie between d levels, whose masses depend strongly on the functional."}, "notes": ["A carrier's mass is the harmonic mean over directions.", "The distance to the next band is the least at one k-point, among the states within 0.1 eV of the edge.", "Coordinates of k are in the reciprocal axes of the conventional cell.", "The remaining notes are on the crystal's structure and ground state.", "The gap in r²SCAN is typically 20 to 30% too narrow, by our tests."], "structure": {"cell": {"a": 6.318, "b": 5.481, "c": 5.21}, "sites": [["Zn", "2a", 0, 0.1594, 0], ["Zn", "4b", 0.248, 0.3296, 0.4973], ["Cr", "2a", 0, 0.8273, 0.5013], ["N", "2a", 0, 0.1265, 0.6131], ["N", "2a", 0, 0.8252, 0.1707], ["N", "4b", 0.2284, 0.6779, 0.6124]], "relaxed_in": "r²SCAN", "starting_structure": "a calculated one from the Alexandria database"}, "values": {"electron_mass_mₑ": 2.0, "electron_masses_by_direction_mₑ": {"along c": 1.5, "along a": 1.9, "along b": 3.2}, "electron_density_of_states_mass_mₑ": 3.9, "effective_density_of_conduction_states_at_300_K_per_cm3": 1.9e+20, "conduction_bottom_at": "zone-boundary point k = (0.5, 0.5, 0.5)", "distance_to_the_next_conduction_band_eV": 0.0, "hole_mass_mₑ": 1.1, "hole_masses_by_direction_mₑ": {"along b": 0.83, "along a": 1.1, "along c": 1.7}, "hole_density_of_states_mass_mₑ": 1.1, "effective_density_of_valence_states_at_300_K_per_cm3": 2.9e+19, "valence_top_at": "zone-boundary point k = (0, 0.5, 0)", "distance_to_the_next_valence_band_eV": 0.63}, "ground_state": {"method": "r²SCAN", "program": "dft", "energy_above_hull_meV_per_atom": 0, "magnetic_order": "none"}, "notes_on_the_results": {"notes": ["Two bands meet at the conduction bottom."]}, "run_times": {"this_property": ["r²SCAN single point with band energies, 2 runs (16 atoms, 54 k-points): 15 s (bands at 31 k-points) and 21 s (bands at 63 k-points) on 4 vCPUs (AMD EPYC).", "r²SCAN single point with band energies, 4 runs (16 atoms, 54 k-points): from 19 s (bands at 257 k-points) to 24 s (bands at 320 k-points) on 16 vCPUs (AMD EPYC), summing to 89 s.", "BoltzTraP2, band interpolation and Boltzmann transport (16 atoms, 6 bands, 593 irreducible k-points): 21 s on 4 vCPUs (Intel Xeon).", "Together these used 28 vCPU-minutes."]}}